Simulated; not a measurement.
{"formula": "Mg5CdO6", "space_group": "C2/m", "property": "point defect", "of": {"defect": "Li on Cd's site"}, "method": {"name": "DD-RSH-CAM supercell at one k-point, with the atoms held where r²SCAN left them after a search in PBEsol, and corrected for its size", "program": "VASP 6.6.1, with our DFT code for the band gap and the permittivities, and pydefect 0.10.1 for the correction", "known_error": "Four deep acceptors' levels were 0.4 to 1.2 eV deeper than measured."}, "notes": ["Charges from +1 to −1 were calculated, in a supercell of 96 atoms whose images lie 10.6 Å apart. There, at one mean-value k-point, away from Γ, VASP relaxed nine defect structures with PBEsol, and then, with r²SCAN, the best at each charge that the defect held. A relaxation stops, often at its first step in the second functional, once it is predicted to gain under 4 meV more in the first or 8 meV in the second, and that gain is counted. One that runs out of steps may have up to 50 meV left. The size correction (after Kumagai and Oba) uses a static permittivity of 12.3 to 13.0 by axis.", "This Li has no valence electron left to give once the defect's charge is −1, so at +1 the further holes are on the host's atoms. Only the nearest neighbours are listed, so longer bonds may be left out.", "In our tests on nine oxides of Zn, Cd or main-group metals, DD-RSH-CAM's gap was always wider than the measured one, by 0.7 eV on average. So this gap may be too wide, and levels may lie nearer one edge or both than is given.", "The remaining notes are on the crystal's structure and ground state.", "The gap in r²SCAN is typically 20 to 30% too narrow, by our tests."], "caution": "Some of these results are doubtful; see the notes after them.", "values": {"host_band_gap_eV": 6.24, "stable_charges": [1, 0, -1], "further_charges_may_be_stable": true, "transition_levels": [{"charges": "+1/0", "above_valence_band_eV": 0.92, "below_conduction_band_eV": 5.32}, {"charges": "0/-1", "above_valence_band_eV": 1.29, "below_conduction_band_eV": 4.95}]}, "structure": {"cell": {"a": 5.284, "b": 9.145, "c": 5.275, "beta": 109.63}, "sites": [["Mg", "2a", 0, 0, 0], ["Mg", "4g", 0, 0.3331, 0], ["Mg", "4h", 0, 0.1675, 0.5], ["Cd", "2d", 0, 0.5, 0.5], ["O", "4i", 0.2371, 0, 0.7657], ["O", "8j", 0.2373, 0.1761, 0.2434]], "relaxed_in": "r²SCAN", "starting_structure": "a calculated one from the Alexandria database"}, "ground_state": {"method": "r²SCAN", "program": "our DFT code", "energy_above_hull_meV_per_atom": 55, "magnetic_order": "none"}, "notes_on_the_results": {"notes": ["VASP then ran DD-RSH-CAM on three of the defect's structures and on the perfect cell, with the atoms held. Those are the states that were stable in r²SCAN or might become so, and the hybrid hasn't tested any other charge. The valence-band top is the perfect cell's highest level, moved by r²SCAN's step from its k-point to the true top, and the gap of 6.2 eV is DD-RSH-CAM's by our DFT code. DD-RSH-CAM's share of exact exchange falls from 100% at short range to 30% at long range, which is the inverse of the crystal's electronic permittivity, and is half way between at 0.3 Å.", "As the Fermi level rises through the gap, the defect's charge goes from +1 to 0, then −1. (+1/0) lies 0.92 eV above the valence-band top and 5.32 eV below the conduction-band bottom. (0/−1) lies 1.29 eV above the valence-band top and 4.95 eV below the conduction-band bottom.", "Counting from the valence-band top, the study from r²SCAN's energies, in HSE06's gap of 4.6 eV, has (0/−1) at 0.65 eV. That puts (0/−1) 3.91 eV below HSE06's conduction-band bottom. That study's energy at a charge of 0 isn't plain r²SCAN's, whose self-interaction tends to spread a carrier. The trapped hole's energy is taken from its orbital, as calculated in the same structure without that carrier.", "At a charge of −1, it has 6 O at 2.19 to 2.26 Å, where Cd had 6 O at 2.26 to 2.28 Å. At a charge of 0, with one unpaired electron and 81% of the atoms' spin on one O, it has 6 O at 1.98 to 2.38 Å, where Cd had 6 O at 2.26 to 2.28 Å. At a charge of +1, it has 6 O at 1.94 to 2.38 Å, where Cd had 6 O at 2.26 to 2.28 Å, and lies 0.3 Å off the site, and 2 O atoms have moved 0.8 Å towards the defect's site, and two O have formed a bond of 1.58 Å.", "At a charge of +1, DD-RSH-CAM leaves a force of 1.4 eV/Å, net of any in the perfect cell, on an atom, so that state might gain up to some tenths of an eV by relaxing. With self-interaction taken out, the study in r²SCAN traps a hole 0.65 eV from the valence-band top, at a charge of 0. Methods can differ by half an eV or more on such a carrier, even on one structure.", "No starting structure put a second hole into the first one's distortion, so a state with two may lie lower than any here, which would deepen its level or add one."]}, "run_times": {"this_property": ["Our DFT code, r²SCAN DFPT permittivity and Born charges with their ground state (12 atoms, 100 k-points, further k-points of its own for the field's response): 13 s on 16 vCPUs (AMD EPYC).", "Our DFT code, RPA@r²SCAN dielectric matrix at one q-point with its ground state (12 atoms, 5 k-points, 1,078 empty bands, 150 eV screening cutoff): 12 s on 16 vCPUs (AMD EPYC).", "Our DFT code, DD-RSH-CAM single point (12 atoms, 36 k-points): 20 s on 16 vCPUs (AMD EPYC).", "Our DFT code, DD-RSH-CAM's screened stand-in single point with band energies (12 atoms, 36 k-points, bands at 1 k-point): 21 s on 16 vCPUs (AMD EPYC).", "Our DFT code, r²SCAN single point (12 atoms, 100 k-points): 6 s on 4 vCPUs (AMD EPYC).", "Our DFT code, HSE06 single point with band energies (12 atoms, 36 k-points, bands at 1 k-point): 17 s on 16 vCPUs (AMD EPYC).", "Our DFT code, r²SCAN single point with band energies (12 atoms, 180 k-points, bands at 4 k-points): 9 s on 4 vCPUs (AMD EPYC).", "Our DFT code, r²SCAN DFPT Γ-point phonons, permittivity and Born charges with their ground state (12 atoms, 100 k-points, further k-points of its own for the field's response): 24 s on 16 vCPUs (AMD EPYC).", "pydefect, finite-size charge corrections, 17 runs: 2 to 3 s each on 4 vCPUs (AMD EPYC), summing to 44 s.", "Its runs, timed or not, include those on the perfect crystal, and the semilocal search for the defect's structures."]}}